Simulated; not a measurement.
{"formula": "La2YAg", "space_group": "Imm2", "property": "Bader charges", "method": {"name": "r²SCAN, with Bader's analysis of the density", "program": "our DFT code", "known_error": "In our tests on over 100 crystals, our DFT code's and VASP's mean charges of an element differed by 0.01 e in the median, and by about 0.3 e at most, in perchlorates, where our DFT code's match a calculation with all the electrons."}, "notes": ["Sites are numbered by element in the order of the structure's list, and are given only where an element's atoms differ by 0.05 e or more.", "A Bader charge is not an oxidation state: in a salt it's usually smaller, and in an alloy it also counts how the atoms share the space.", "Our own script averages the atoms' charges, and gives any maximum of the density on a bond between two like atoms of a non-metal or metalloid to those atoms.", "Electrons between the atoms, as in an electride, count as an atom's unless the density has a maximum there."], "values": {"mean_charges_e": {"La": 0.58, "Y": 0.63, "Ag": -1.7}, "charges_of_unlike_sites_e": {"La1": 0.37, "La2": 0.78}, "mean_basin_volumes_Å3": {"La": 31.8, "Y": 26.5, "Ag": 34.6}, "electrons_outside_the_atoms_per_formula_unit": 0.09}, "structure": {"cell": {"a": 3.837, "b": 5.617, "c": 11.656}, "sites": [["La", "2a", 0, 0, 0], ["La", "2b", 0, 0.5, 0.2126], ["Y", "2a", 0, 0, 0.4252], ["Ag", "2b", 0, 0.5, 0.7266]], "relaxed_in": "r²SCAN", "starting_structure": "a calculated one from the Alexandria database"}, "ground_state": {"method": "r²SCAN", "program": "our DFT code", "energy_above_hull_meV_per_atom": 66, "magnetic_order": "none"}, "notes_on_the_results": {"notes": ["The density has maxima away from the nuclei, whose 0.09 electrons per formula unit belong to no atom."]}, "run_times": {"this_property": ["Our DFT code, r²SCAN single point with Bader charges (4 atoms, 1,728 k-points): 99 s on 4 vCPUs (Intel Xeon)."]}}